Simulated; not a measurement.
{"formula": "Cu2ZnSnS4", "space_group": "I-4", "property": "surface energy and band edges", "of": {"face": "(1 2 3)", "terminations": ["S, with Cu at 0.17 Å, S at 0.35 Å and Cu at 0.67 Å beneath it as cut", "Sn, with S at 0.23 Å beneath it as cut"]}, "method": {"name": "r²SCAN on a slab", "program": "dft"}, "notes": ["The cut breaks 6.3 Cu–S (2.30 Å), 2.5 Sn–S (2.44 Å) and 1.3 Zn–S (2.34 Å) bonds per nm², for the two new faces together.", "The slab's two sides differ, so its energy and stress are their means, and any pair of numbers is in the order of the terminations.", "The slab is bare and stoichiometric. A learned potential (PET-OMat) chose its cut.", "The values leave out spin–orbit coupling.", "The remaining notes are on the crystal's structure and ground state.", "r²SCAN puts Cu's and Ag's filled d levels too high, so such a compound's gap is typically 0.6 to 1.1 eV too narrow, and can close."], "caution": "Some of these results are doubtful; see the notes after them.", "structure": {"cell": {"a": 5.414, "c": 10.821}, "sites": [["Cu", "2a", 0, 0, 0], ["Cu", "2c", 0, 0.5, 0.25], ["Zn", "2b", 0, 0, 0.5], ["Sn", "2d", 0, 0.5, 0.75], ["S", "8g", 0.2423, 0.2642, 0.3791]], "relaxed_in": "r²SCAN", "starting_structure": "a measured one from the Crystallography Open Database", "slab": {"atoms": 72, "thickness_A": 18.1, "surface_cell": {"a": 6.63, "b": 12.11, "gamma": 100.5}}}, "values": {"mean_surface_energy_J_per_m2": null, "ionisation_energy_eV": null, "electron_affinity_eV": null}, "ground_state": {"method": "r²SCAN", "program": "dft", "energy_above_hull_meV_per_atom": 2, "magnetic_order": "none"}, "notes_on_the_results": {"notes": ["As cut, the slab has an electric field inside, from a polar cut or from charge that passes between its sides, and it wasn't relaxed. Another termination of this face needn't have one. Such a field tilts a slab's levels, and makes its energy depend on its thickness. So its figures are unreliable, and none is given as a value."], "on_the_method": {"known_error": "None applies, since it gives no value."}}, "run_times": {"this_property": ["The learned potential PET-OMat, first guess at the structure, which DFT may not use (8 atoms): 7 s on 4 vCPUs (Intel Xeon).", "The learned potential PET-OMat, screening and relaxations of candidate slabs, 5 runs (at most 128 atoms): from 54 s (1 face) to 5.8 min (14 faces) on 16 vCPUs (AMD EPYC), summing to 13 min.", "r²SCAN single point, 26 runs: from 14 s (16 atoms, 105 k-points) to 52 min (144 atoms, 9 k-points, cell with vacuum) on 16 vCPUs, summing to 2.8 h.", "r²SCAN single point, 5 runs (8 atoms): from 12 s (225 k-points) to 29 s (255 k-points) on 4 vCPUs (AMD EPYC), summing to 97 s.", "r²SCAN single point, 2 runs (cell with vacuum): 12 min (80 atoms, 54 k-points) and 99 min (144 atoms, 25 k-points) on 32 vCPUs (AMD EPYC).", "r²SCAN relaxation in a fixed cell, 3 runs (cell with vacuum): from 1.8 min (24 atoms, 16 k-points, 4 steps) to 6.7 min (40 atoms, 36 k-points, 3 steps) on 16 vCPUs, summing to 11 min.", "HSE06 single point with band energies (8 atoms, 5×5×5 k-mesh, bands at 1 k-point): 51 s on 16 vCPUs (Intel Xeon).", "r²SCAN single point with band energies, 2 runs (8 atoms, bands at 1 k-point): 5 s (5×5×5 k-mesh) and 5 s (128 k-points) on 4 vCPUs (AMD EPYC).", "HSE06 single point (24 atoms, 16 k-points, cell with vacuum): 22 min on 16 vCPUs (Intel Xeon).", "Together these used 117 vCPU-hours.", "These runs were for 8 cuts of its faces together."]}}